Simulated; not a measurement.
{"formula": "Fe4CuZn4", "space_group": "I4/mmm", "property": "magnetic moments under pressure", "method": {"name": "r²SCAN, from cells of slightly less and more volume with the shape and atoms relaxed, at 0 K", "program": "dft", "known_error": "In our tests of r²SCAN on three strongly magnetic metals, the net moment's fall with pressure was within 12% of the measured one in two of them, but three times too small in YFe₂, and in 29 crystals whose d ln m/d ln V was 1 or more, another meta-GGA found no magnetic order in half, and typically differed by a factor of two in the rest."}, "notes": ["The remaining notes are on the crystal's structure and ground state.", "r²SCAN puts the magnetic metals Cr, Fe and Co too low in energy beside many of their compounds, so one that has been made can seem unstable, most of all where that element is among its competing phases.", "r²SCAN can give a metal moments that are too large, or that the real one lacks, and can choose the wrong order."], "values": {"log_moment_slope_with_log_volume": 0.56, "hydrostatic_bulk_modulus_GPa": 133}, "structure": {"cell": {"a": 8.455, "c": 3.156}, "sites": [["Fe", "8i", 0.342, 0, 0], ["Cu", "2a", 0, 0, 0], ["Zn", "8h", 0.3347, 0.3347, 0]], "relaxed_in": "r²SCAN", "starting_structure": "a calculated one from the Alexandria database"}, "ground_state": {"method": "r²SCAN", "program": "dft", "energy_above_hull_meV_per_atom": 33, "magnetic_order": "ferromagnetic"}, "notes_on_the_results": {"notes": ["With 2% less and more volume (steps of 0.02 in ln V), and the shape and atoms relaxed, in the same magnetic order, the pressure changes by +2.77 and −2.54 GPa, which is a bulk modulus of 133 GPa. Each 1% of volume changes a by 0.40% and c by 0.19%.", "The integral of the spin density's size, which is 1.36 μB per atom, changes by −1.16% when squeezed and by +1.08% when stretched, so d ln m/d ln V is 0.56. The net moment changes by −0.121 and +0.108 μB per formula unit."]}, "run_times": {"this_property": ["r²SCAN relaxation in a fixed cell, 5 runs (9 atoms, 1,029 k-points, spin-polarised): from 18 s (2 steps) to 26 s (3 steps) on 16 vCPUs (AMD EPYC), summing to 1.9 min."]}}